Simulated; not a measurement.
{"formula": "In4AlS6", "space_group": "Cc", "property": "plasma frequency and Fermi velocity", "method": {"name": "r²SCAN+rVV10", "program": "The DFT code and BoltzTraP2 26.3.1", "known_error": "In our tests on 28 metals, its plasma frequencies missed the measured ones by 13% in the median and were mostly too high, most of all in the magnets Fe and FeSn, at 1.7 and 2.6 times the measured."}, "notes": ["BoltzTraP2 interpolated the bands from 280 irreducible k-points. The sums over the Fermi surface are at 300 K, without spin–orbit coupling. The plasma frequency is Drude's, unscreened. All electrons are taken to have one mean free path λ, which isn't calculated. Correlations that make electrons heavier are left out."], "values": {"plasma_frequency_eV": 1.68, "rms_fermi_velocity_1e5_m_per_s": 4.29, "resistivity_times_mean_free_path_1e-16_ohm_m2": 74.9, "lowest_plasma_frequency_eV": 0.31, "highest_plasma_frequency_eV": 2.45, "resistivity_times_mean_free_path_along_best_axis_1e-16_ohm_m2": 35.0, "resistivity_times_mean_free_path_along_worst_axis_1e-16_ohm_m2": null}, "structure": {"cell": {"a": 12.57, "b": 7.402, "c": 12.475, "beta": 106.32}, "sites": [["In", "4a", 0, 0.0157, 0], ["In", "4a", 0.0136, 0.3922, 0.7337], ["In", "4a", 0.1637, 0.3271, 0.3603], ["In", "4a", 0.3183, 0.4301, 0.6925], ["Al", "4a", 0.2655, 0.2013, 0.9515], ["S", "4a", 0.1884, 0.4225, 0.0293], ["S", "4a", 0.1929, 0.0556, 0.4989], ["S", "4a", 0.2109, 0.2016, 0.7635], ["S", "4a", 0.3754, 0.317, 0.3334], ["S", "4a", 0.4506, 0.1901, 0.0116], ["S", "4a", 0.4855, 0.3064, 0.6592]], "relaxed_in": "r²SCAN+rVV10", "starting_structure": "a calculated one from the Alexandria database"}, "ground_state": {"method": "r²SCAN+rVV10", "program": "dft", "energy_above_hull_meV_per_atom": 106, "magnetic_order": "none"}, "notes_on_the_results": {"notes": ["The plasma frequency is 2.45 eV along a, 1.54 along b and 0.31 normal to the ab plane, with a root mean square of 1.68. On their own k-mesh, these sums have 0.15 states per eV and atom at the Fermi level.", "The resistivity times λ is 35.0 × 10⁻¹⁶ Ω m² along a, 90.9 along b and 2200 normal to the ab plane, with a harmonic mean of 74.9. A product of over 999 isn't given as a value, since it is only rough, and the k-mesh's noise can make it far too low.", "The remaining notes are on the crystal's structure and ground state.", "The ground state's Fermi level lies about 0.7 eV above a gap of about 0.5 eV, with 2 electrons between them for every 22 atoms, and about 0.6 eV below a gap of about 0.6 eV, with 2 holes between them for every 22 atoms."]}, "run_times": {"this_property": ["r²SCAN+rVV10 single point with band energies, 5 runs (22 atoms, 96 k-points): from 28 s (bands at 44 k-points) to 86 s (bands at 320 k-points) on 16 vCPUs (AMD EPYC), summing to 4.9 min.", "BoltzTraP2, band interpolation and Boltzmann transport, 3 runs (22 atoms, 2 bands): from 2 s (44 irreducible k-points) to 2 s (280 irreducible k-points) on 4 vCPUs (AMD EPYC), summing to 6 s.", "Together these used 79 vCPU-minutes."]}}